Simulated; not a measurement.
{"formula": "Rh2AgZn9", "space_group": "P4/mmm", "property": "optical response and colour of a metal", "method": {"name": "r²SCAN", "program": "dft", "known_error": "In our tests on 21 metals, its reflectance near 633 nm missed the measured one by 4 percentage points in the median, but by 19 to 28 in copper, TiN and AuAl₂, and in an earlier test by 38 in VN."}, "notes": ["The spectrum is that of independent particles, without local fields or spin–orbit coupling. The free electrons' damping isn't calculated, but taken as 0.1 eV. The transitions between bands are smeared by 0.1 eV, and their lifetimes, which would smooth peaks and dips, are left out.", "A reflectance is a flat surface's at normal incidence, and the colour is that of its mirror reflection in daylight. They and ε are means over polarisations. The film is free-standing and has that mean ε, and the sunlight is AM1.5G. The sphere is far smaller than the wavelength, and a value for a range is a mean over photon energy.", "The lowest plasmon is taken as the first energy at which ε₁ rises through zero with an ε₂ under 2, or under 5 if that zero is sharp. The strongest peak of energy loss can lie far higher. Over 8 eV ε₁ often grazes zero, so the plasmon can be many eV wide, and another zero could have counted. Its energy hasn't been tested against measurement."], "structure": {"cell": {"a": 3.807, "c": 11.498}, "sites": [["Rh", "2g", 0, 0, 0.3407], ["Ag", "1a", 0, 0, 0], ["Zn", "1c", 0.5, 0.5, 0], ["Zn", "2e", 0, 0.5, 0.5], ["Zn", "2h", 0.5, 0.5, 0.3356], ["Zn", "4i", 0, 0.5, 0.1762]], "relaxed_in": "r²SCAN", "starting_structure": "a calculated one from the Alexandria database"}, "values": {"unscreened_plasma_energy_of_free_electrons_eV": 5.98, "least_unscreened_plasma_energy_over_polarisations_eV": 4.47, "polarisation_of_plasmon_and_onset": "across c", "lowest_plasmon_eV": 13.99, "interband_onset_eV": null, "reflectance_percent": {"450 nm": 48, "550 nm": 60, "633 nm": 66, "650 nm": 68}, "permittivity_at_633_nm": {"ε1": -10, "ε2": 13}, "interband_ε2": {"0.5 eV": 68, "0.75 eV": 58, "1 eV": 49, "1.25 eV": 36, "1.5 eV": 20, "2 eV": 13, "3 eV": 11, "5 eV": 6.9}, "plasmonic_quality_−ε1/ε2_at_633_nm": 0.77, "colour_CIELAB": {"L*": 81, "a*": 3, "b*": 11, "C*": 12}, "sunlight_absorbed_by_an_opaque_piece_percent": 30, "daylight_through_a_10_nm_film_percent": 33, "width_of_hyperbolic_range_eV": 0.0, "absorption_of_a_small_sphere_in_water_um2_per_um3": {"400 to 700 nm": 21, "700 to 1350 nm": 3.1}, "mean_interband_ε2_from_800_to_2500_nm": 46}, "ground_state": {"method": "r²SCAN", "program": "dft", "energy_above_hull_meV_per_atom": 30, "magnetic_order": "none"}, "notes_on_the_results": {"notes": ["The free electrons' plasma energy is 5.98 eV (6.6 across c and 4.5 along c). The plasmon is given for light polarised across c, where the crystal conducts best. That polarisation's ε₁ first rises through zero at 3.00 eV, but with an ε₂ of 11 that is too damped to count as a plasmon. The lowest zero that is sharp, or has little loss, is the plasmon at 13.99 eV.", "Up to 8 eV, the mean ε₂ of the transitions between bands has a local peak of 14 at 3.6 eV. For light polarised across c, the ε₂ of the transitions between bands is already over 1 at 0.3 eV, the lowest energy that is looked at, so no onset is given. A clear window, in which it stays under 1 just above the plasmon, is looked for only where the plasmon lies under 5 eV.", "The absorption of a small sphere of it in water has no strong, clear peak between 0.5 and 5 eV, but rises to 77 μm² per μm³ by 5 eV. The sphere's plasmon needs ε₁ near −3.5 and a small ε₂.", "From 3.00 eV to 3.39 eV, ε₁ is negative for one polarisation and positive for another. But to count as hyperbolic it has to be larger in size than ε₂ in both, and no such range is 0.05 eV wide. Within that stretch it comes nearest at 3.24 eV, where ε is 0.75 + 12i across c and −1.7 + 11i along c."]}, "run_times": {"this_property": ["r²SCAN single point with independent-particle optics (12 atoms, 384 k-points, 192-point k-mesh for the optics, 146 bands, k·p interpolation between the k-points): 61 s on 4 vCPUs (AMD EPYC)."]}}